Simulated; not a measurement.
{"formula": "Na6Pb3P4S16", "space_group": "R3m", "property": "electronic permittivity and Born charges", "method": {"name": "HSE06 perturbation theory, with the ions held, on the structure from r²SCAN", "program": "dft", "known_error": "In our tests of HSE06 on 19 crystals without moments, the electronic permittivity was typically 2% from the measured one, and at worst 35% too low."}, "notes": ["The indices and the reflectance, at normal incidence, hold well below the gap and above the vibrations, and the polarisability is by Clausius and Mossotti's relation. A single permittivity is a mean over directions, and the single index and the reflectance follow from the mean electronic permittivity. The principal indices are listed lowest first, and the birefringence is their spread.", "Tensors have x along a and y in the plane of a and b, and a Born tensor is that of the atom at its site's listed position, with a row for each direction of the field. An element's sites are numbered in the structure's order.", "The structure's stability wasn't tested in HSE06.", "The values leave out spin–orbit coupling.", "The remaining notes are on the crystal's structure and ground state.", "The gap in r²SCAN is typically 20 to 30% too narrow, by our tests.", "With spin–orbit coupling a gap in r²SCAN is usually too narrow, so it needn't be nearer the real one than the gap without."], "structure": {"cell": {"a": 19.495, "c": 6.202}, "sites": [["Na", "18c", 0.0207, 0.2365, 0], ["Pb", "9b", 0.2448, 0.7552, 0.1314], ["P", "3a", 0, 0, 0.7834], ["P", "9b", 0.1581, 0.8419, 0.4397], ["S", "3a", 0, 0, 0.4536], ["S", "9b", 0.0991, 0.9009, 0.3648], ["S", "9b", 0.169, 0.831, 0.7642], ["S", "9b", 0.2755, 0.7245, 0.5563], ["S", "18c", 0.0973, 0.3661, 0.3007]], "relaxed_in": "r²SCAN", "starting_structure": "a measured one from the Crystallography Open Database"}, "values": {"electronic_permittivity": 4.92, "refractive_index": 2.22, "principal_refractive_indices": [2.149, 2.252, 2.252], "birefringence": 0.103, "reflectance_below_the_gap": 0.143, "electronic_polarisability_Å3_per_formula_unit": 92.0, "electronic_permittivity_tensor": [[5.07, 0, 0], [0, 5.07, 0], [0, 0, 4.62]], "born_charges_e": [{"site": "Na", "mean": 1.24, "tensor": [[1.18, 0.08, 0.2], [0.23, 1.25, 0.16], [0.07, 0.07, 1.28]]}, {"site": "Pb", "mean": 3.45, "tensor": [[4.2, -0.67, -0.04], [-0.67, 3.43, 0.02], [-0.13, 0.08, 2.72]]}, {"site": "P1", "mean": 2.56, "tensor": [[3.25, 0, 0], [0, 3.25, 0], [0, 0, 1.19]]}, {"site": "P2", "mean": 2.69, "tensor": [[3.07, -0.95, 0.29], [-0.95, 1.97, -0.17], [-0.38, 0.22, 3.02]]}, {"site": "S1", "mean": -2.07, "tensor": [[-2.45, 0, 0], [0, -2.45, 0], [0, 0, -1.32]]}, {"site": "S2", "mean": -1.87, "tensor": [[-2.6, 0.6, -0.37], [0.6, -1.9, 0.22], [0.06, -0.03, -1.09]]}, {"site": "S3", "mean": -1.71, "tensor": [[-1.33, 0.17, -0.31], [0.17, -1.14, 0.18], [-0.18, 0.1, -2.65]]}, {"site": "S4", "mean": -1.74, "tensor": [[-2.11, 0.7, -0.13], [0.7, -1.3, 0.08], [0.01, 0, -1.81]]}, {"site": "S5", "mean": -1.73, "tensor": [[-1.62, -0.14, 0.12], [-0.14, -2.22, 0.59], [-0.12, 0.56, -1.35]]}]}, "ground_state": {"method": "r²SCAN", "program": "dft", "energy_above_hull_meV_per_atom": 0, "magnetic_order": "none"}, "run_times": {"this_property": ["HSE06 single point (29 atoms, 7 k-points): 56 s on 16 vCPUs (Intel Xeon).", "HSE06 DFPT permittivity and Born charges with their ground state (29 atoms, 7 k-points, further k-points of its own for the field's response): 2.1 min on 32 vCPUs (Intel Xeon).", "Together these used 84 vCPU-minutes."]}}